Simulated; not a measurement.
{"formula": "AgBeF3", "space_group": "C2/c", "property": "band gap", "method": {"name": "HSE06, without phonons or spin–orbit coupling, but for the values that name the coupling", "program": "dft"}, "notes": ["Coordinates of k are in the reciprocal axes of the conventional cell."], "values": {"band_gap_eV": 4.24, "gap_type": "indirect", "valence_top_at": "zone-boundary point k = (0, 1, 0)", "conduction_bottom_at": "Γ", "least_direct_gap_eV": 4.32, "least_direct_gap_at": "Γ", "band_gap_with_spin_orbit_eV": 4.15}, "structure": {"cell": {"a": 10.107, "b": 10.256, "c": 4.756, "beta": 93.52}, "sites": [["Ag", "4e", 0, 0.1049, 0.25], ["Ag", "4e", 0, 0.7086, 0.25], ["Be", "8f", 0.209, 0.4192, 0.2747], ["F", "8f", 0.1402, 0.0903, 0.7184], ["F", "8f", 0.1372, 0.296, 0.1841], ["F", "8f", 0.163, 0.4627, 0.5736]], "relaxed_in": "r²SCAN", "starting_structure": "a calculated one from the Open Quantum Materials Database"}, "ground_state": {"method": "r²SCAN", "program": "dft", "energy_above_hull_meV_per_atom": 9, "band_gap_eV": 2.68, "magnetic_order": "none"}, "notes_on_the_results": {"notes": ["The gap with spin–orbit coupling is HSE06's, less the 0.09 eV that the coupling takes from the gap in r²SCAN on this structure."], "on_the_method": {"known_error": "In our tests on ten ionic halides to which it gave 4 to 6 eV, HSE06 was 1.1 to 2.6 eV narrower than the measured band gap."}}, "run_times": {"this_property": ["HSE06 single point with band energies (20 atoms, 45 k-points, bands at 5 k-points): 37 s on 16 vCPUs (Intel Xeon).", "r²SCAN+SOC single point with band energies (20 atoms, 40 k-points, with a search for the band edges over many further k-points): 34 s on 16 vCPUs (Intel Xeon).", "Together these used 19 vCPU-minutes.", "Of these, the runs added for a study of the band edges with spin–orbit coupling (methods run: r²SCAN+SOC) used 9.1 vCPU-minutes.", "A calculation may also rest on runs that weren't added for it."]}}